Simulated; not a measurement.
{"formula": "BaSrCuSi", "space_group": "R3m", "property": "electric field gradients and quadrupole couplings", "method": {"name": "r²SCAN+rVV10", "program": "dft", "known_error": "In our tests on 74 crystals, 83 quadrupole couplings of various elements lay typically 10% from the measured ones, and within 25% four times in five, though small ones can be far off."}, "notes": ["The gradients are for atoms at rest. Vzz is the tensor's principal value of largest size. A coupling is the size of eQVzz/h, for the isotope's tabulated quadrupole moment Q (Stone, IAEA, INDC(NDS)-0833, 2021)."], "caution": "Some of these results are doubtful; see the notes after them.", "values": {"sites": {"Ba": {"Vzz_1e21_V_per_m2": -11.4, "asymmetry": 0.0, "isotope": "137Ba", "quadrupole_coupling_size_MHz": 65.0, "highest_NQR_line_MHz": 32.5}, "Sr": {"Vzz_1e21_V_per_m2": -1.84, "asymmetry": 0.0, "isotope": "87Sr", "quadrupole_coupling_size_MHz": 13.6, "highest_NQR_line_MHz": 2.26}, "Cu": {"Vzz_1e21_V_per_m2": 8.2, "asymmetry": 0.0, "Vzz_axis": "along c", "isotope": "63Cu", "quadrupole_coupling_size_MHz": 43.6, "highest_NQR_line_MHz": 21.8}, "Si": {"Vzz_1e21_V_per_m2": -0.62, "asymmetry": 0.0}}}, "structure": {"cell": {"a": 4.263, "c": 25.397}, "sites": [["Ba", "3a", 0, 0, 0], ["Sr", "3a", 0, 0, 0.1684], ["Cu", "3a", 0, 0, 0.422], ["Si", "3a", 0, 0, 0.7543]], "relaxed_in": "r²SCAN+rVV10", "starting_structure": "a calculated one from the Alexandria database"}, "ground_state": {"method": "r²SCAN+rVV10", "program": "dft", "energy_above_hull_meV_per_atom": 45, "magnetic_order": "none"}, "notes_on_the_results": {"notes": ["By Löwdin's projections, Cu's d orbitals hold 9.71 electrons, and dxy + dx²−y² − (dxz + dyz)/2 − dz² is −0.05, with z along the axis of Vzz. These counts move charge from anions to cations, so they compare only between sites with like neighbours, and to about 0.03 electron. A positive imbalance makes Vzz more positive, but uneven p orbitals, which aren't counted, often outweigh it.", "At Ba, Sr and Si, a coarser mesh of k-points may change the gradient by up to a quarter, or by 0.04 × 10²¹ V/m² where it is small."]}, "run_times": {"this_property": ["r²SCAN+rVV10 single point with electric field gradients, 2 runs (4 atoms): 14 s (3,200 k-points) and 27 s (8,788 k-points) on 16 vCPUs (AMD EPYC).", "r²SCAN+rVV10 single point (4 atoms, 2,000 k-points): 39 s on 4 vCPUs (AMD EPYC).", "Together these used 14 vCPU-minutes."]}}